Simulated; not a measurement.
{"formula": "TiNiAuZn", "space_group": "F-43m", "property": "Bader charges", "method": {"name": "r²SCAN, with Bader's analysis of the density", "program": "our DFT code", "known_error": "In our tests on over 100 crystals, our DFT code's and VASP's mean charges of an element differed by 0.01 e in the median, and by about 0.3 e at most, in perchlorates, where our DFT code's match a calculation with all the electrons."}, "notes": ["A Bader charge is not an oxidation state: in a salt it's usually smaller, and in an alloy it also counts how the atoms share the space.", "Our own script averages the atoms' charges, and gives any maximum of the density on a bond between two like atoms of a non-metal or metalloid to those atoms.", "Electrons between the atoms, as in an electride, count as an atom's unless the density has a maximum there.", "The values leave out spin–orbit coupling."], "structure": {"cell": {"a": 6.121}, "sites": [["Ti", "4a", 0, 0, 0], ["Ni", "4c", 0.25, 0.25, 0.25], ["Au", "4d", 0.75, 0.75, 0.75], ["Zn", "4b", 0.5, 0.5, 0.5]], "relaxed_in": "r²SCAN", "starting_structure": "a calculated one from the Alexandria database"}, "values": {"mean_charges_e": {"Ti": 1.5, "Ni": -0.51, "Au": -1.27, "Zn": 0.27}, "mean_basin_volumes_Å3": {"Ti": 9.7, "Ni": 14.5, "Au": 21.0, "Zn": 12.1}}, "ground_state": {"method": "r²SCAN", "program": "our DFT code", "energy_above_hull_meV_per_atom": 84, "magnetic_order": "none"}, "run_times": {"this_property": ["Our DFT code, r²SCAN single point with Bader charges (4 atoms, 15×15×15 k-mesh): 10 s on 4 vCPUs (AMD EPYC)."]}}